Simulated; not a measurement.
{"formula": "Sc6CoCu", "space_group": "I4/mmm", "property": "orbital make-up of the electronic states", "method": {"name": "r²SCAN, with Löwdin's projections of the states", "program": "our DFT code", "known_error": "In our tests on 61 crystals, our DFT code and VASP agreed within 0.05 eV on a centre and 1 point on a share nine times in ten, but another choice of orbitals often changes a share by 10 to 60% of itself, and typically moves a centre by 0.1 eV, or by 0.3 for an early metal's d and 0.7 for a metal's p."}, "notes": ["Our DFT code projects the states on free atoms' orbitals, made orthogonal by Löwdin's method, and our own script averages over energy, so counts and shares are approximate.", "A shell's centre is the mean energy of the middle 80% of its filled states, over all its element's atoms, and its marks are the means around their 10% and 90% points. Its count includes its share of the bonds, so a formally empty shell has one too.", "Energies are from the Fermi level, and states are counted down to −12 eV, or −17 for Sc 3d. A shell may have gaps between its marks, so its centre is a mean and needn't be a level. Weight in a distant band can pull a mark far out, and the centre too.", "Densities of states are of both spins, and are converged to about 5%, except beside narrow peaks and in dips. Those at the Fermi level are averaged over about 0.1 eV, so beside a steep edge they take in its tail.", "The rest of the states lies in shells that aren't named, such as most elements' outer s, or in no orbital, as between the atoms. Most metals' empty p shells aren't projected on, so their neighbours' counts and shares take in part of that weight.", "The d shell of Sc is wide enough to take in part of the neighbours' states, so its weight in the filled states and at the Fermi level can be too high.", "The remaining notes are on the crystal's structure and ground state.", "r²SCAN puts the magnetic metals Cr, Fe and Co too low in energy beside many of their compounds, so one that has been made can seem unstable, most of all where that element is among its competing phases.", "r²SCAN can give a metal moments that are too large, or that the real one lacks, and can choose the wrong order."], "caution": "The crystal's structure or ground state is in some doubt; see the notes after the results.", "values": {"filled_shells": {"Sc 3d": {"electrons_per_atom": 1.9, "centre_eV": -1.22, "lower_mark_eV": -3.1, "upper_mark_eV": -0.2}, "Co 3d": {"electrons_per_atom": 7.9, "centre_eV": -2.02, "lower_mark_eV": -3.1, "upper_mark_eV": -1.1}, "Cu 3d": {"electrons_per_atom": 9.7, "centre_eV": -3.49, "lower_mark_eV": -3.7, "upper_mark_eV": -2.9}}, "states_at_the_fermi_level_per_eV_per_atom": 0.88, "mean_states_per_eV_per_atom_in_ranges_from_the_fermi_level": {"−1.5 to 0 eV": 1.03, "−0.3 to 0 eV": 0.81, "0 to 0.3 eV": 0.99, "0 to 1.5 eV": 1.19}, "shares_at_the_fermi_level_percent": {"Sc 3d": 75, "Co 3d": 5, "Cu 3d": 3, "the rest": 17}, "states_at_the_fermi_level_per_eV_per_atom_of_its_element": {"Sc 3d": 0.89, "Co 3d": 0.38, "Cu 3d": 0.19}}, "structure": {"cell": {"a": 4.56, "c": 16.11}, "sites": [["Sc", "4e", 0, 0, 0.2482], ["Sc", "8g", 0, 0.5, 0.0967], ["Co", "2a", 0, 0, 0], ["Cu", "2b", 0, 0, 0.5]], "relaxed_in": "r²SCAN", "starting_structure": "a calculated one from the Alexandria database"}, "ground_state": {"method": "r²SCAN", "program": "our DFT code", "energy_above_hull_meV_per_atom": 59, "magnetic_order": "antiferromagnetic"}, "notes_on_the_results": {"notes": ["Within 1.5 eV of the Fermi level the density of states, per eV and atom and averaged over about 0.1 eV, is highest (1.65) at +0.95 eV. Within 1.5 eV of the Fermi level it is lowest (0.79) at −0.10 eV.", "The remaining notes are on the crystal's structure and ground state.", "In its magnetic order, a distortion strains the crystal by up to 0.2% and shifts atoms by up to 0.03 Å, which is averaged out in the structure that is given."]}, "run_times": {"this_property": ["Our DFT code, r²SCAN single point with density of states (32 atoms, 108 k-points, 605-point k-mesh for the density of states, spin-polarised): 2.6 min on 16 vCPUs (AMD EPYC)."]}}